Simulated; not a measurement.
{"formula": "Ca6AsP2I3", "space_group": "C2/m", "property": "band gap under pressure", "method": {"name": "r²SCAN+rVV10, from cells of slightly less and more volume with the shape and atoms relaxed, at 0 K", "program": "dft", "known_error": "In our tests of r²SCAN on nine mostly stiff crystals without moments, the gap's dE/d ln V was on average 1.0 eV from the measured one and its dE/dP 7 meV per GPa, though a soft crystal's error per GPa can be many times that."}, "notes": ["The slopes leave out spin–orbit coupling, which can change them.", "The remaining notes are on the crystal's structure and ground state.", "The gap in r²SCAN+rVV10 is typically 20 to 30% too narrow, by our tests."], "structure": {"cell": {"a": 7.461, "b": 12.923, "c": 7.781, "beta": 108.64}, "sites": [["Ca", "4i", 0.2743, 0, 0.8079], ["Ca", "8j", 0.2332, 0.1691, 0.1922], ["As", "2a", 0, 0, 0], ["P", "4g", 0, 0.3334, 0], ["I", "2d", 0, 0.5, 0.5], ["I", "4h", 0, 0.1664, 0.5]], "relaxed_in": "r²SCAN+rVV10", "starting_structure": "a calculated one from the Alexandria database"}, "values": {"gap_slope_with_pressure_meV_per_GPa": -77.0, "gap_slope_with_log_volume_eV": 2.85, "least_direct_gap_slope_with_log_volume_eV": 2.36, "hydrostatic_bulk_modulus_GPa": 37.0}, "ground_state": {"method": "r²SCAN+rVV10", "program": "dft", "energy_above_hull_meV_per_atom": 0, "band_gap_eV": 1.86, "band_gap_with_spin_orbit_eV": 1.8, "magnetic_order": "none"}, "notes_on_the_results": {"notes": ["With 2% less and more volume (steps of 0.02 in ln V), and the shape and atoms relaxed, the pressure changes by +0.77 and −0.71 GPa, which is a bulk modulus of 37.0 GPa. Each 1% of volume changes a by 0.28%, b by 0.29% and c by 0.42%, and the angles too.", "The r²SCAN+rVV10 gap changes by −58 meV when squeezed and by +55 meV when stretched, so dE/d ln V is 2.85 eV and dE/dP is −77.0 meV per GPa.", "The least direct gap changes by −48 meV when squeezed and by +46 meV when stretched, so its dE/d ln V is 2.36 eV and its dE/dP is −63.9 meV per GPa."]}, "run_times": {"this_property": ["r²SCAN+rVV10 relaxation in a fixed cell, 7 runs (12 atoms, 5×5×5 k-mesh): from 10 s (1 step) to 52 s (3 steps) on 16 vCPUs (Intel Xeon), summing to 3.0 min.", "r²SCAN+rVV10 single point with band energies, 2 runs (12 atoms, 3×3×3 k-mesh, bands at 25 k-points): 49 to 58 s each on 4 vCPUs (Intel Xeon).", "r²SCAN+rVV10 single point with band energies (12 atoms, 3×3×3 k-mesh, bands at 44 k-points): 14 s on 16 vCPUs (Intel Xeon).", "Together these used 59 vCPU-minutes."]}}